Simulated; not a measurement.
{"formula": "NaBH4", "space_group": "P4_2/nmc", "property": "relaxed structure and ground state", "method": {"name": "revPBE", "program": "dft", "in_general": "The crystal is relaxed with density functional theory in a plane-wave PAW code, using revPBE, a GGA functional, with spin. DFT starts from a learned potential's guess (PET-MAD or PET-OMat) where that lies near the starting structure, and from the starting structure too where the guess goes far. A few collinear magnetic orders are tried wherever a moment survives, and the relaxation keeps the starting symmetry unless such an order lowers it. All this is at 0 K, for perfectly ordered crystals, without zero-point energy, spin–orbit coupling, a Hubbard U or long-range dispersion forces.", "caveats": ["At room temperature it is cubic, with its BH₄ ions oriented at random. This is the ordered tetragonal form that it takes when cold."]}, "values": {"volume_Å3_per_atom": 10.1, "density_g_per_cm3": 1.04, "formation_energy_eV_per_atom": -0.29, "band_gap_eV": 6.46, "least_direct_gap_eV": 6.49, "magnetic_order": "none"}, "structure": {"origin_choice": 2, "cell": {"a": 4.488, "c": 6.019}, "sites": [["Na", "2a", 0.75, 0.25, 0.75], ["B", "2b", 0.75, 0.25, 0.25], ["H", "8g", 0.25, 0.5257, 0.633]], "relaxed_in": "revPBE", "starting_structure": "a calculated one from the Materials Project", "before_relaxation": {"space_group": "P4_2/nmc", "origin_choice": 2, "cell": {"a": 4.276, "c": 5.799}, "sites": [["Na", "2a", 0.75, 0.25, 0.75], ["B", "2b", 0.75, 0.25, 0.25], ["H", "8g", 0.25, 0.5168, 0.6293]]}}, "notes_on_the_results": {"notes": ["Relaxed NaBH₄: space group P4_2/nmc, 12 atoms in the primitive cell, 10.10 Å³ per atom, 1.04 g/cm³", "Neighbours: Na has 12 H (4 at 2.52 and 8 at 2.66 Å). B has 4 H at 1.23 Å. H has 1 B at 1.23 Å and 3 Na (1 at 2.52 and 2 at 2.66 Å).", "Formation energy: −0.290 eV per atom, from bcc Na (space group Im-3m), α-rhombohedral B (space group R-3m) and H₂ molecules.", "Magnetism: no moments survive from a start with parallel spins.", "Band gap (revPBE): 6.46 eV, indirect, from Γ to a point near k = (0, 0, 0.19). At their nearest, the two edges' k-points lie 0.20 Å⁻¹ apart. The least direct gap is 6.49 eV, at a point near k = (0, 0, 0.14). Here k is in the reciprocal axes of the conventional cell."]}, "run_times": {"this_calculation": ["revPBE single point (12 atoms, 96 k-points, spin-polarised): 4 s on 4 vCPUs (AMD EPYC).", "revPBE relaxation, 2 runs (12 atoms): 5 s (294 k-points, 2 steps) and 6 s (96 k-points, 10 steps) on 4 vCPUs (AMD EPYC).", "revPBE single point with band energies, 2 runs (12 atoms, 72 k-points): 4 s (bands at 15 k-points) and 5 s (bands at 94 k-points) on 4 vCPUs (AMD EPYC).", "Together these used 96 vCPU-seconds."]}}